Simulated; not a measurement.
{"formula": "CoSb2O3Br2", "space_group": "P-1", "property": "magnetic ordering temperature, exchange couplings and magnons", "method": {"name": "r²SCAN+U+rVV10 (U = 2.3 eV on Co) fit to collinear orders' energies, with a classical Monte Carlo", "program": "The DFT code and UppASD 6.0.2", "known_error": "On oxides and fluorides with a U it was mostly too low, and came within a quarter of the measured ordering temperature for 7 of 9 in our first test but only 1 of 11 in a second, where it gave 0.1 to 2 times the measured one, and it was far too high for a ferromagnetic iodide."}, "notes": ["The couplings are from the energies of collinear orders, with the relaxed crystal held. 15 runs were made, in cells of up to 32 atoms. The k-meshes have 16 to 32 points.", "The Curie–Weiss temperature is much rougher than an ordering temperature, and can have the wrong sign where couplings compete.", "A coupling's neighbours are the number of such pairs that an atom of its first site has, on average.", "With the same couplings, quantum spins S would have mean-field and Curie–Weiss temperatures (S + 1)/S times as large as these classical ones.", "With a U the couplings and magnons may still be too strong. Classical spins order too low, which can hide that in the temperature.", "The values leave out spin–orbit coupling.", "The remaining notes are on the crystal's structure and ground state.", "In our tests on oxides, the gap in r²SCAN with a U missed measured ones by 0.5 eV on average, and was about as often too wide as too narrow.", "r²SCAN+U+rVV10 can choose the wrong magnetic order, or give one to a crystal that really has none."], "caution": "Some of these results are doubtful; see the notes after them.", "structure": {"cell": {"a": 5.28, "b": 8.001, "c": 7.845, "alpha": 88.71, "beta": 80.69, "gamma": 82.48}, "sites": [["Co", "2i", 0.0225, 0.288, 0.4846], ["Sb", "2i", 0.3988, 0.9735, 0.7002], ["Sb", "2i", 0.4284, 0.5273, 0.7086], ["O", "2i", 0.2653, 0.471, 0.4866], ["O", "2i", 0.2767, 0.7589, 0.6386], ["O", "2i", 0.2847, 0.0837, 0.4834], ["Br", "2i", 0.1519, 0.7809, 0.2055], ["Br", "2i", 0.2485, 0.297, 0.1309]], "relaxed_in": "r²SCAN+U+rVV10 (U = 2.3 eV on Co)", "starting_structure": "a calculated one from the Materials Project"}, "values": {"neel_temperature_K": 5.6, "mean_field_temperature_K": 17, "curie_weiss_temperature_K": -17, "model_keeps_the_order": true, "magnon_bandwidth_meV": 2.9, "fastest_magnon_speed_km_per_s": 2.1, "mean_spins_with_what_they_induce_μB": {"Co": 3.0}, "chief_couplings": [{"pair": "Co–Co", "distance_Å": 3.38, "neighbours": 1, "spins": "opposed", "J_meV": -2.07}, {"pair": "Co–Co", "distance_Å": 6.06, "neighbours": 1, "spins": "opposed", "J_meV": -0.87}, {"pair": "Co–Co", "distance_Å": 6.4, "neighbours": 1, "spins": "opposed", "J_meV": -1.45}]}, "measured": ["Measured: Néel temperature 9 K (roughly)."], "ground_state": {"method": "r²SCAN+U+rVV10", "program": "dft", "energy_above_hull_meV_per_atom": 0, "magnetic_order": "antiferromagnetic"}, "notes_on_the_results": {"notes": ["They are fitted to E = −Σ J e·e over pairs of unit vectors, so a positive J favours parallel spins. There are 6 couplings, out to 7.8 Å, which take in those of longer bonds. Of the couplings, 3 are too small to tell from none, and taken as none. The fit has no separate term for one bond within that reach. The fit misses the energies by 0.24 meV per spin, where those energies span 4.7 meV per spin. So large a misfit could hide weak couplings that matter, so the results are rough.", "All of one atom's couplings add up to: Co +4.38 meV. In such a sum each counts as positive where it favours this order. In the model, parallel spins lie 4.4 meV per spin above this order, with the structure held.", "In the model this order is stable against every small turn, so no spiral, canting or other order lies lower.", "In one direction its order has next to no stiffness, since its layers or chains are hardly coupled or since couplings cancel, and a lone layer or chain of such spins never quite orders. So the Monte Carlo's figure is only an estimate: the temperature at which the order spreads across the finite sample that was simulated, or across one of its layers. Whether and where the real crystal orders would depend on its anisotropy and on quantum fluctuations, which are left out.", "The magnons are from linear spin-wave theory without anisotropy. The long waves' speed in the slowest direction couldn't be settled."]}, "run_times": {"this_property": ["r²SCAN+U+rVV10 single point, 15 runs (spin-polarised): from 10 s (16 atoms, 32 k-points) to 23 s (32 atoms, 18 k-points) on 16 vCPUs (AMD EPYC), summing to 4.3 min.", "UppASD, classical Heisenberg Monte Carlo temperature scan with the model's ground state and spin waves (4 spins and 6 couplings per cell, supercells of some thousands of spins): 25 s on 16 vCPUs (Intel Xeon).", "Together these used 76 vCPU-minutes."]}}